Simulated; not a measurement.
{"formula": "Nb2CP", "space_group": "P6_3/mmc", "property": "phonon spectrum", "method": {"name": "harmonic phonons by finite displacements in r²SCAN", "program": "The DFT code for the forces and phonopy 4.13 for the interpolation, with our own scripts for the force constants and sums", "known_error": "In our tests on crystals that r²SCAN makes metals without moments, the entropy at 298 K was typically 2% from the measured one and at worst 13% too low (13 crystals), the highest optical frequency at Γ, without any longitudinal shift, typically 4% and at worst 14% (14), and the zone's boundary wasn't tested."}, "notes": ["The force constants are from frozen waves at 8 distinct wavevectors, on a superlattice that is at least 13 Å across.", "The electrons are smeared by 0.15 eV, which weakens any anomaly that comes from the Fermi surface.", "The sums over the modes are given whether or not the crystal survives to each temperature, and leave out anharmonicity, thermal expansion and the electrons' part.", "The k-points can move a metal's low modes far: in our tests a denser mesh raised one by half in one metal, and made a large imaginary one real in another.", "An instability that the Fermi surface causes between the calculated wavevectors could be missed, as could a weak one to a uniform strain.", "The Debye temperature is that of a Debye spectrum with the same mean frequency, and can lie far from the usual one, which rests on the sound waves.", "The dispersion's lines are in the reciprocal axes of the conventional cell, and run from Γ up to the wave that doubles the primitive cell. A point with * is interpolated, which is least sure for the lowest branches, and can make a real mode imaginary."], "structure": {"cell": {"a": 3.305, "c": 11.549}, "sites": [["Nb", "4f", "1/3", "2/3", 0.5996], ["C", "2a", 0, 0, 0], ["P", "2c", "1/3", "2/3", 0.25]], "relaxed_in": "r²SCAN", "starting_structure": "a calculated one from the Materials Project"}, "values": {"has_imaginary_modes": false, "highest_frequency_cm-1": 611, "optical_frequencies_at_gamma_cm-1": [122, 122, 162, 162, 169, 200, 200, 225, 281, 308, 308, 315, 315, 328, 394, 535, 548, 592, 592, 600, 600], "frequencies_at_zone_boundary_cm-1": {"A": [74, 74, 74, 74, 106, 106, 187, 187, 187, 187, 262, 262, 309, 309, 309, 309, 367, 367, 546, 546, 597, 597, 597, 597], "L": [151, 151, 174, 174, 182, 182, 204, 204, 217, 217, 231, 231, 311, 311, 349, 349, 367, 367, 525, 525, 592, 592, 598, 598], "M": [151, 160, 162, 172, 184, 187, 190, 211, 219, 224, 228, 233, 307, 317, 333, 355, 365, 372, 524, 525, 587, 592, 598, 602]}, "dispersion_cm-1": {"(ζ, 0, 0)": {"ζ = 0": [0, 0, 0, 122, 122, 162, 162, 169, 200, 200, 225, 281, 308, 308, 315, 315, 328, 394, 535, 548, 592, 592, 600, 600], "ζ = 1/8*": [64, 73, 109, 128, 131, 140, 165, 196, 200, 202, 238, 267, 306, 316, 319, 326, 340, 377, 533, 540, 592, 599, 602, 606], "ζ = 1/4": [113, 135, 140, 146, 148, 173, 174, 198, 208, 219, 246, 253, 306, 315, 336, 344, 346, 362, 527, 528, 592, 603, 604, 611], "ζ = 3/8*": [142, 158, 158, 166, 174, 183, 190, 201, 215, 218, 236, 249, 308, 314, 337, 350, 359, 367, 524, 525, 592, 595, 603, 604], "ζ = 1/2": [151, 160, 162, 172, 184, 187, 190, 211, 219, 224, 228, 233, 307, 317, 333, 355, 365, 372, 524, 525, 587, 592, 598, 602]}, "(ζ, ζ, 0)": {"ζ = 0": [0, 0, 0, 122, 122, 162, 162, 169, 200, 200, 225, 281, 308, 308, 315, 315, 328, 394, 535, 548, 592, 592, 600, 600], "ζ = 1/6*": [130, 144, 149, 150, 159, 171, 190, 199, 205, 221, 240, 254, 313, 316, 339, 346, 346, 360, 524, 528, 592, 603, 605, 608], "ζ = 1/4": [152, 163, 169, 173, 175, 182, 205, 206, 215, 222, 224, 242, 322, 323, 348, 349, 352, 356, 519, 528, 592, 593, 597, 602], "ζ = 1/3*": [160, 160, 179, 179, 180, 186, 208, 208, 220, 224, 226, 226, 328, 333, 348, 348, 351, 351, 518, 530, 590, 590, 596, 596], "ζ = 1/2": [151, 160, 162, 172, 184, 187, 190, 211, 219, 224, 228, 233, 307, 317, 333, 355, 365, 372, 524, 525, 587, 592, 598, 602]}, "(0, 0, ζ)": {"ζ = 0": [0, 0, 0, 122, 122, 162, 162, 169, 200, 200, 225, 281, 308, 308, 315, 315, 328, 394, 535, 548, 592, 592, 600, 600], "ζ = 1/8*": [19, 19, 28, 117, 117, 163, 166, 166, 199, 199, 230, 280, 308, 308, 315, 315, 331, 392, 536, 548, 593, 593, 600, 600], "ζ = 1/4*": [38, 38, 56, 106, 106, 148, 172, 172, 197, 197, 240, 276, 308, 308, 313, 313, 341, 387, 539, 548, 594, 594, 599, 599], "ζ = 3/8*": [56, 56, 82, 91, 91, 128, 180, 180, 193, 193, 251, 270, 308, 308, 311, 311, 353, 378, 543, 547, 595, 595, 598, 598], "ζ = 1/2": [74, 74, 74, 74, 106, 106, 187, 187, 187, 187, 262, 262, 309, 309, 309, 309, 367, 367, 546, 546, 597, 597, 597, 597]}}, "density_of_states": {"bin_width_cm-1": 40, "percent_of_modes": [0, 1, 2, 10, 17, 15, 4, 7, 15, 3, 0, 0, 1, 7, 10, 6]}, "mean_frequency_cm-1": 321, "mean_frequency_by_element_cm-1": {"Nb": 200, "C": 556, "P": 326}, "debye_temperature_of_the_mean_frequency_K": 615, "widest_gap_cm-1": 120, "branch_groups": [{"branches": 12, "range_cm-1": [0, 281], "kinetic_energy_percent": {"Nb": 93}}, {"branches": 6, "range_cm-1": [306, 394], "kinetic_energy_percent": {"P": 89, "Nb": 10}}, {"branches": 2, "range_cm-1": [514, 548], "kinetic_energy_percent": {"C": 95}}, {"branches": 4, "range_cm-1": [586, 611], "kinetic_energy_percent": {"C": 95}}], "zero_point_energy_meV_per_atom": 59.6, "vibrational_free_energy_meV_per_atom": {"50 K": 60, "100 K": 58, "200 K": 50, "298 K": 33, "600 K": -56, "1000 K": -231}, "vibrational_entropy_J_per_K_mol_atoms": {"50 K": 0.6, "100 K": 4.1, "200 K": 12.7, "298 K": 20.0, "600 K": 35.5, "1000 K": 47.7}, "isochoric_heat_capacity_J_per_K_mol_atoms": {"50 K": 2.1, "100 K": 8.4, "200 K": 16.4, "298 K": 20.1, "600 K": 23.5, "1000 K": 24.4}, "isochoric_specific_heat_at_298_K_J_per_g_K": 0.351, "mean_on_site_force_constant_N_per_m": {"Nb": 246, "C": 224, "P": 201}, "rms_displacement_along_one_axis_at_298_K_Å": {"Nb": 0.053, "C": 0.063, "P": 0.057}, "rms_displacement_along_one_axis_at_0_K_Å": {"Nb": 0.032, "C": 0.052, "P": 0.042}, "rms_displacement_by_axis_at_298_K_Å": {"Nb": {"c": 0.05, "perpendicular to c": 0.054}, "C": {"c": 0.065, "perpendicular to c": 0.061}, "P": {"c": 0.054, "perpendicular to c": 0.059}}}, "ground_state": {"method": "r²SCAN", "program": "dft", "energy_above_hull_meV_per_atom": 11, "magnetic_order": "none"}, "notes_on_the_results": {"notes": ["The zone's boundary is listed only where a wave doubles the cell. The softest mode there has 84% of its kinetic energy on Nb and 11% on P, and moves the atoms mostly perpendicular to c."]}, "run_times": {"this_property": ["r²SCAN single point (8 atoms, 1,536 k-points): 19 s on 4 vCPUs (AMD EPYC).", "r²SCAN single point, 32 runs: from 22 s (8 atoms, 1,536 k-points) to 2.7 min (32 atoms, 384 k-points) on 16 vCPUs, summing to 49 min.", "phonopy, phonon spectrum and thermal properties from given force constants (8 atoms): 2 s on 4 vCPUs (AMD EPYC).", "phonopy, phonon density of states from given force constants (8 atoms): 2 s on 4 vCPUs (AMD EPYC).", "phonopy, phonon dispersion from given force constants (8 atoms): 2 s on 4 vCPUs (AMD EPYC).", "Together these used 13 vCPU-hours."]}}